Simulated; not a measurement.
{"material": "amorphous SiO₂/largely crystalline HfO₂ with an oxide layer of 50% Dy and 50% Zr, at 3.6×10¹⁴ cations/cm²", "family": "thinner and thicker dipole layers between amorphous silica and largely crystalline hafnia", "design": {"dopant": "Dy", "codopant": "Zr", "share": 50, "cations": 4}, "added_cations_1e14_per_cm2": {"Dy": 1.81, "Zr": 1.81}, "method": "Learned potentials made this structure. NEP89 quenched the two films, and PET-MAD relaxed them, and then, with every mass set to 25 u, melted the middle of the stack at 5000 K, held it at 3200 K for 4.5 ps, cooled it to 1400 K in 9 ps and then to 100 K, and relaxed it. r²SCAN in our DFT code at 500 eV (PAW, Γ point, dipole correction) then relaxed it for up to 12 steps, towards 0.12 eV/Å. Atoms tagged 0 stayed where the potentials put them, and those tagged 2 moved as one body. The undoped stacks' and crystalline oxides' values were calculated beforehand in our DFT code, with the same PAW files. A threshold shift is the vacuum step of a blank, which is the same stack with a layer of HfO₂, less this stack's. The learned potential is poor for open 4f shells, so it melted Y in place of Dy, and only the DFT relaxation tells the two apart. There Dy is trivalent, with its 4f electrons held in the core, so their levels are left out of the gap. The blank's layer has as many cations as this one. What HSE06 adds to the blank is taken from a blank with eight. No cell was tested for whether bonds still join the silica to the hafnia.", "check_against_measurements": "At this dose the method failed its check. With La, Al and Y, mean shifts from the blank were 0.165 V off, where predicting no shift gives 0.166, though the three came out in the measured order. From the stack with no layer, which wasn't the check's zero, they were 0.05 V off. The measured values were interpolated or scaled from other doses, and the other elements and quantities are unchecked at this one. Measured with Dy alone, in other stacks: about −0.25 V from a 1 nm cap, of which an unknown share reached the interface (Van Elshocht et al., Journal of Vacuum Science and Technology B 27, 209, 2009). No measured shift was compared for Zr.", "limits": "There is no silicon channel, gate metal or fixed charge, and the layer was put at the interface by hand. The potentials have no explicit long-range electrostatics. PET-MAD's energies favour large dipoles more than r²SCAN's do, so it probably exaggerates differences between layers. The slab's free faces can set its gap. The melt's height is fixed by an assumed volume for each oxide, which the added thickness mostly repeats.", "note": "This is one small glass. Its step scatters from glass to glass by 0.6 to 1.2 V, depending on the layer, so only the mean of many is a prediction. A state's shares are as our DFT code divides it among the atoms, and another division would give other shares.", "caution": "Some of these results are doubtful; see the notes after them.", "zero_of_the_shifts": "The blank only adds HfO₂ to HfO₂, which should shift nothing, yet its vacuum step lies 0.21 ± 0.05 V from that of the stack with no layer, for an unknown cause. So the zero of these shifts is unsure by about that much, and those from the blank were mostly more negative than the measured ones. This layer's mean shift is negative from the blank and positive from the stack with no layer, so the calculation doesn't show which way it moves a threshold.", "threshold_shift_of_all_cells_V": {"mean": -0.064, "standard_error": 0.065, "cells": 128, "mean_from_the_stack_with_no_layer": 0.15}, "r2SCAN": {"vacuum_step_hafnia_less_silica_eV": -1.141, "slab_gap_eV": 4.112, "highest_filled_state_shares": {"O": 0.95, "Si": 0.01, "Hf": 0.03, "Zr": 0.0, "Dy": 0.01}, "lowest_empty_state_shares": {"O": 0.45, "Si": 0.01, "Hf": 0.52, "Zr": 0.01, "Dy": 0.02}, "threshold_shift_V": 0.153, "largest_force_left_eV_per_angstrom": 0.119, "dopants": {"Dy": {"effective_coordination_number": 4.17, "oxygen_bond_angstrom": 2.248, "share_of_its_oxygens_on_Si": 0.67, "share_of_its_oxygens_on_Hf": 0.56}, "Zr": {"effective_coordination_number": 5.42, "oxygen_bond_angstrom": 2.092, "share_of_its_oxygens_on_Si": 0.45, "share_of_its_oxygens_on_Hf": 0.64}}, "Si_O_Si_bridges": 42, "oxygens_on_one_Si": 12, "O_O_bonds": 0}, "structure_from_the_learned_potentials": {"cell_angstrom": [10.5, 10.5, 28.0], "elements": "O O O O O O Si O O O O Si O Si O O O O O O Si Si O O O Si O O Si Si O O Si O O O Si Si O O O Si O Si O Si O O O O O Si Si Si O O Si Si O Si O Si O Si O O O Si O O O Si O O O Hf O O O Hf Hf Hf O O O Hf Hf O O O O O O O O O O O Hf O O Hf O Hf O Hf O O Hf Hf O O Hf O O Hf Hf Hf O O O O O Hf Hf Hf O O O O O O Hf O O O Hf Hf O O Hf Hf O O O O O O Zr O O Dy O Dy Zr", "tags": "10001101011011010100010001101011110100110100101110011000110110110010001012112222121121221212222111111221211221212112211222212111121221121112221211111111111", "positions_angstrom": [[0.011, 6.655, 12.747], [0.661, 9.747, 8.239], [6.392, 0.08, 5.975], [7.056, 6.276, 7.864], [9.451, 1.056, 11.904], [6.628, 4.309, 9.726], [3.548, 4.322, 8.486], [1.67, 0.758, 12.735], [1.014, 5.761, 5.616], [1.557, 9.44, 10.876], [5.802, 5.528, 11.834], [2.032, 4.522, 5.915], [3.393, 7.492, 11.126], [6.578, 9.112, 9.958], [0.21, 8.219, 6.121], [8.906, 2.2, 9.594], [8.786, 9.761, 6.964], [3.577, 5.326, 9.731], [6.623, 9.384, 8.389], [3.448, 2.837, 9.134], [7.683, 5.137, 8.795], [4.422, 8.647, 11.64], [4.848, 4.446, 7.517], [6.923, 8.059, 6.039], [3.56, 4.6, 5.264], [10.234, 6.478, 9.615], [4.697, 3.21, 11.389], [0.083, 6.417, 8.028], [1.521, 10.316, 9.508], [8.781, 2.547, 7.989], [6.809, 7.536, 10.307], [0.413, 3.018, 11.589], [2.046, 9.703, 12.463], [4.5, 2.694, 14.449], [0.452, 0.403, 5.861], [0.216, 5.481, 15.153], [10.4, 6.648, 6.418], [6.131, 1.59, 6.542], [1.175, 6.083, 10.228], [9.227, 9.123, 12.676], [1.228, 3.154, 5.466], [9.39, 4.462, 15.328], [7.602, 1.926, 7.101], [0.953, 1.858, 6.427], [9.769, 7.79, 10.484], [5.069, 4.354, 5.91], [8.898, 5.581, 9.809], [5.057, 9.414, 10.378], [7.13, 3.301, 12.266], [2.431, 1.623, 7.037], [10.278, 2.245, 7.482], [10.116, 1.968, 10.663], [8.288, 10.4, 12.276], [3.51, 1.493, 8.229], [5.62, 2.829, 5.59], [5.017, 1.381, 7.695], [6.575, 6.912, 11.813], [6.09, 4.007, 11.276], [8.871, 6.285, 5.931], [2.664, 6.088, 10.833], [0.817, 1.219, 9.875], [7.275, 6.494, 6.273], [8.028, 6.846, 12.468], [9.409, 7.615, 12.085], [2.263, 4.556, 7.527], [8.531, 4.134, 7.857], [7.548, 10.051, 10.866], [10.399, 9.663, 6.794], [6.222, 5.468, 5.518], [3.064, 0.186, 9.038], [1.766, 8.421, 13.45], [7.186, 9.444, 6.854], [7.544, 1.477, 19.07], [4.042, 10.319, 22.724], [4.092, 9.292, 18.711], [9.264, 8.181, 18.552], [9.279, 2.672, 20.723], [7.539, 7.879, 22.679], [7.544, 10.321, 22.727], [5.79, 3.92, 22.307], [5.915, 2.723, 18.408], [7.541, 1.261, 21.202], [1.657, 3.129, 14.019], [7.642, 4.004, 18.521], [4.04, 2.626, 22.674], [0.562, 0.24, 17.0], [4.045, 6.506, 21.201], [9.292, 0.142, 20.913], [2.522, 5.316, 12.279], [4.039, 5.069, 22.732], [0.527, 6.852, 19.081], [2.285, 2.666, 20.721], [0.545, 5.066, 22.736], [9.287, 7.92, 20.721], [5.794, 0.143, 20.909], [0.59, 1.506, 18.999], [7.858, 4.997, 15.48], [0.581, 4.107, 18.948], [2.192, 2.743, 18.606], [7.32, 9.287, 18.544], [9.296, 1.569, 17.178], [5.794, 9.171, 22.299], [5.787, 2.669, 20.719], [3.969, 5.908, 17.021], [7.54, 5.071, 22.736], [9.41, 2.928, 18.617], [3.201, 5.386, 15.119], [0.535, 2.624, 22.677], [9.289, 3.921, 22.311], [5.634, 8.146, 18.703], [5.793, 5.39, 20.917], [9.231, 6.592, 17.27], [7.542, 6.509, 21.207], [4.056, 6.649, 18.981], [3.672, 9.782, 12.473], [2.295, 9.168, 22.299], [0.545, 6.503, 21.204], [7.773, 0.354, 17.362], [9.233, 3.178, 14.356], [2.301, 7.915, 20.715], [7.534, 2.628, 22.679], [4.049, 7.877, 22.672], [9.293, 5.394, 20.924], [2.243, 8.443, 18.503], [4.041, 1.257, 21.199], [0.112, 1.836, 13.635], [2.646, 4.348, 17.407], [0.143, 0.592, 15.058], [9.257, 9.499, 16.925], [0.55, 7.874, 22.671], [2.016, 1.948, 16.743], [2.293, 5.388, 20.914], [9.292, 9.172, 22.304], [6.36, 1.647, 16.714], [5.588, 7.983, 12.551], [0.543, 10.315, 22.73], [7.312, 5.634, 17.348], [2.977, 3.304, 15.447], [4.083, 2.031, 18.942], [2.29, 0.14, 20.91], [0.54, 1.256, 21.204], [2.291, 3.92, 22.307], [2.171, 6.947, 17.047], [5.794, 7.918, 20.715], [7.441, 6.772, 19.082], [9.828, 4.024, 16.854], [5.758, 7.008, 16.944], [5.402, 4.409, 17.334], [0.614, 5.603, 17.508], [0.43, 9.354, 18.79], [7.467, 0.549, 13.482], [2.755, 2.902, 12.046], [2.114, 9.602, 16.908], [6.722, 2.499, 14.149], [1.608, 6.428, 13.839]]}, "structure_after_r2SCAN": {"cell_angstrom": [10.5, 10.5, 28.0], "elements": "O O O O O O Si O O O O Si O Si O O O O O O Si Si O O O Si O O Si Si O O Si O O O Si Si O O O Si O Si O Si O O O O O Si Si Si O O Si Si O Si O Si O Si O O O Si O O O Si O O O Hf O O O Hf Hf Hf O O O Hf Hf O O O O O O O O O O O Hf O O Hf O Hf O Hf O O Hf Hf O O Hf O O Hf Hf Hf O O O O O Hf Hf Hf O O O O O O Hf O O O Hf Hf O O Hf Hf O O O O O O Zr O O Dy O Dy Zr", "tags": "10001101011011010100010001101011110100110100101110011000110110110010001012112222121121221212222111111221211221212112211222212111121221121112221211111111111", "positions_angstrom": [[0.031, 6.798, 12.601], [0.661, 9.747, 8.239], [6.392, 0.08, 5.975], [7.056, 6.276, 7.864], [9.459, 1.157, 11.87], [6.603, 4.337, 9.691], [3.548, 4.322, 8.486], [1.71, 0.96, 12.675], [1.014, 5.761, 5.616], [1.514, 9.535, 10.893], [5.809, 5.587, 11.812], [2.032, 4.522, 5.915], [3.375, 7.584, 11.07], [6.574, 9.178, 9.963], [0.21, 8.219, 6.121], [8.874, 2.203, 9.58], [8.786, 9.761, 6.964], [3.554, 5.347, 9.717], [6.623, 9.384, 8.389], [3.448, 2.837, 9.134], [7.683, 5.137, 8.795], [4.397, 8.73, 11.623], [4.848, 4.446, 7.517], [6.923, 8.059, 6.039], [3.56, 4.6, 5.264], [10.204, 6.529, 9.601], [4.757, 3.234, 11.357], [0.083, 6.417, 8.028], [1.508, 10.357, 9.495], [8.781, 2.547, 7.989], [6.792, 7.606, 10.32], [0.416, 3.129, 11.469], [2.029, 9.884, 12.45], [4.399, 2.904, 14.256], [0.452, 0.403, 5.861], [0.173, 5.744, 15.014], [10.4, 6.648, 6.418], [6.131, 1.59, 6.542], [1.166, 6.205, 10.197], [9.206, 9.228, 12.629], [1.228, 3.154, 5.466], [9.321, 4.752, 15.152], [7.602, 1.926, 7.101], [0.953, 1.858, 6.427], [9.691, 7.873, 10.396], [5.069, 4.354, 5.91], [8.889, 5.6, 9.816], [5.058, 9.497, 10.378], [7.206, 3.405, 12.2], [2.431, 1.623, 7.037], [10.278, 2.245, 7.482], [10.123, 2.033, 10.606], [8.285, 10.514, 12.24], [3.51, 1.493, 8.229], [5.62, 2.829, 5.59], [5.017, 1.381, 7.695], [6.559, 6.985, 11.82], [6.115, 4.072, 11.245], [8.871, 6.285, 5.931], [2.654, 6.172, 10.786], [0.809, 1.27, 9.819], [7.275, 6.494, 6.273], [8.018, 6.953, 12.471], [9.374, 7.731, 12.013], [2.263, 4.556, 7.527], [8.531, 4.134, 7.857], [7.543, 10.15, 10.834], [10.399, 9.663, 6.794], [6.222, 5.468, 5.518], [3.064, 0.186, 9.038], [1.71, 8.629, 13.453], [7.186, 9.444, 6.854], [7.476, 1.835, 18.853], [3.966, 10.713, 22.515], [4.027, 9.638, 18.502], [9.194, 8.531, 18.346], [9.203, 3.066, 20.514], [7.462, 8.273, 22.47], [7.468, 10.715, 22.518], [5.714, 4.314, 22.098], [5.85, 3.078, 18.203], [7.465, 1.655, 20.992], [1.612, 3.375, 13.92], [7.555, 4.359, 18.319], [3.964, 3.02, 22.465], [0.507, 0.556, 16.85], [3.969, 6.9, 20.992], [9.216, 0.536, 20.704], [2.521, 5.417, 12.227], [3.963, 5.463, 22.523], [0.462, 7.215, 18.871], [2.209, 3.06, 20.512], [0.469, 5.46, 22.527], [9.21, 8.314, 20.512], [5.718, 0.537, 20.7], [0.504, 1.87, 18.815], [7.808, 5.325, 15.283], [0.499, 4.461, 18.761], [2.108, 3.104, 18.424], [7.244, 9.648, 18.349], [9.228, 1.903, 16.971], [5.718, 9.565, 22.09], [5.711, 3.063, 20.509], [3.914, 6.245, 16.821], [7.464, 5.465, 22.527], [9.323, 3.265, 18.416], [3.188, 5.646, 14.945], [0.459, 3.018, 22.468], [9.212, 4.315, 22.102], [5.573, 8.504, 18.485], [5.717, 5.784, 20.708], [9.16, 6.941, 17.075], [7.465, 6.903, 20.997], [3.978, 7.012, 18.771], [3.656, 9.874, 12.448], [2.219, 9.562, 22.09], [0.469, 6.897, 20.995], [7.709, 0.695, 17.146], [9.211, 3.423, 14.248], [2.225, 8.309, 20.505], [7.458, 3.022, 22.47], [3.972, 8.271, 22.463], [9.217, 5.788, 20.715], [2.186, 8.768, 18.283], [3.965, 1.651, 20.99], [0.079, 2.089, 13.517], [2.586, 4.686, 17.236], [0.084, 0.819, 14.899], [9.189, 9.834, 16.748], [0.474, 8.268, 22.462], [1.937, 2.265, 16.586], [2.217, 5.782, 20.705], [9.216, 9.566, 22.095], [6.312, 2.013, 16.489], [5.545, 8.043, 12.547], [0.467, 10.709, 22.521], [7.249, 5.98, 17.136], [2.943, 3.578, 15.313], [4.014, 2.405, 18.738], [2.214, 0.534, 20.701], [0.464, 1.65, 20.995], [2.215, 4.314, 22.098], [2.103, 7.257, 16.816], [5.718, 8.312, 20.505], [7.366, 7.131, 18.869], [9.72, 4.365, 16.698], [5.692, 7.343, 16.735], [5.327, 4.737, 17.119], [0.538, 5.932, 17.318], [0.376, 9.708, 18.593], [7.42, 0.666, 13.418], [2.782, 3.04, 12.005], [2.06, 9.923, 16.701], [6.62, 2.602, 14.039], [1.598, 6.634, 13.743]]}, "notes_on_the_results": {"known_limit": "Where our DFT code holds a lanthanide's 4f shell in the core, it uses pslibrary's PAW files with an added f projector. That projector was set by agreement with VASP, so a repeat in VASP isn't wholly independent. "}, "run_times": ["melt and quench of 2 cells with the learned potential PET-MAD, 64 runs (155 atoms): 1,913 to 5,503 s each on 4 vCPUs (AMD EPYC, Intel Xeon).", "r²SCAN relaxation in our DFT code, 128 runs (155 atoms): 96 to 713 s each on 16 vCPUs (AMD EPYC, Intel Xeon).", "HSE06 single point in our DFT code, 4 runs (155 atoms): 552 to 812 s each on 16 vCPUs (AMD EPYC)."]}